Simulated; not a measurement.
{"formula": "NpSe2Cl2", "space_group": "C2/m", "property": "effective masses", "method": {"name": "r²SCAN+rVV10 without spin–orbit coupling or phonons, as the bare bands' conductivity masses, averaged over each edge's carriers at 300 K", "program": "The DFT code and BoltzTraP2 26.3.1"}, "notes": ["The layers lie in the ab plane.", "A carrier's mass is the harmonic mean over directions.", "The distance to the next band is the least at one k-point, among the states within 0.1 eV of the edge.", "The masses are averaged over magnetic domains.", "The moments are held in their order, which a real crystal may have lost at 300 K. Another order, even of nearly the same energy, can halve or double a heavy mass.", "In reality an actinide's 5f bands are much changed by spin–orbit coupling and by correlation, which are left out, so the figures for any edge that is made of them are only a rough guide.", "The remaining notes are on the crystal's structure and ground state.", "A partly filled 5f shell has several states in r²SCAN, and a calculation can end in one that is up to 0.1 eV per atom above the lowest, with another gap and another ranking of the magnetic orders.", "The ground state's moments on neptunium are the spins alone, without the orbital moments that spin–orbit coupling brings. The real moments on neptunium, and their order, may be quite different, or they may vanish.", "r²SCAN puts the filled 5f levels of neptunium too high and the empty ones too low, so the real gap may be much wider than r²SCAN's, as it was by 1.5 to 2 eV in our tests of three dioxides.", "r²SCAN+rVV10 can choose the wrong magnetic order, or give one to a crystal that really has none."], "caution": "Some of these results are doubtful; see the notes after them.", "structure": {"cell": {"a": 6.742, "b": 13.335, "c": 6.787, "beta": 113.7}, "sites": [["Np", "4g", 0, 0.15, 0], ["Se", "4i", 0.1399, 0, 0.3452], ["Se", "4i", 0.3487, 0, 0.1451], ["Cl", "8j", 0.275, 0.2923, 0.2451]], "relaxed_in": "r²SCAN+rVV10", "starting_structure": "a calculated one from the Open Quantum Materials Database"}, "values": {"electron_mass_mₑ": 3.3, "electron_masses_by_direction_mₑ": {"along [101]": 1.3, "along b": 12, "at 2° from [10−1]": 38}, "electron_mass_within_layers_mₑ": 6.1, "electron_density_of_states_mass_mₑ": 6.8, "effective_density_of_conduction_states_at_300_K_per_cm3": 4.4e+20, "distance_to_the_next_conduction_band_of_its_spin_eV": 0.05, "hole_mass_mₑ": 4.0, "hole_masses_by_direction_mₑ": {"at 3° from [101]": 1.8, "at 3° from [10−1]": 8.3, "along b": 14}, "hole_mass_within_layers_mₑ": 6.6, "hole_density_of_states_mass_mₑ": 6.3, "effective_density_of_valence_states_at_300_K_per_cm3": 4e+20, "distance_to_the_next_valence_band_of_its_spin_eV": 0.05}, "ground_state": {"method": "r²SCAN+rVV10", "program": "dft", "energy_above_hull_meV_per_atom": 73, "magnetic_order": "antiferromagnetic"}, "notes_on_the_results": {"notes": ["The gap of these bands, 0.65 eV, is well under HSE06's, 1.29, so their edges may be other states than the real ones, or have other shapes.", "The magnetic cell is twice as large as the crystal's primitive cell. That folds the bands, so the next band can be the same one, brought from another wavevector.", "The remaining notes are on the crystal's structure and ground state.", "In its magnetic order, a distortion shifts atoms by up to 0.04 Å, which is averaged out in the structure that is given."], "on_the_method": {"known_error": "We have no test on magnets or on bands as narrow as its electrons' and holes', whose masses depend strongly on the functional, and whose real carriers often hop as small polarons."}}, "run_times": {"this_property": ["r²SCAN+rVV10 single point with band energies, 7 runs (20 atoms, 84 k-points, spin-polarised): from 5.0 min to 17 min (both of those: bands at 320 k-points) on 16 vCPUs, summing to 70 min.", "BoltzTraP2, band interpolation and Boltzmann transport (20 atoms, 14 bands, 599 irreducible k-points): 45 s on 4 vCPUs (AMD EPYC).", "Together these used 19 vCPU-hours."]}}